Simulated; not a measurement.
{"formula": "La2Ir3PtSi4", "space_group": "P-4m2", "property": "relaxed structure and formation energy", "method": {"name": "r²SCAN", "program": "dft", "known_error": "On alloys and other crystals with few anions or none in our tests, it missed measured formation enthalpies by 0.05 eV per atom and volumes by 1.5% on average. Its competing phases and elements may have used any of our builds. Put on one zero, their energies agreed within 0.13 meV per atom in nine of ten, but about one magnetic run in fifty ended in another state."}, "notes": ["A learned potential took the relaxation's first steps, and DFT finished it. No distortion of lower symmetry was looked for, except any that an order of spins or orbitals brings, so the crystal may be unstable against one.", "The values with spin–orbit coupling rest on a further run, with no atom moved. All the others leave it out.", "The hull is built from a list of measured and predicted phases of these elements, in the same method. Most of those were relaxed by a learned potential and then loosely by DFT, which in a few left the potential's cell as it was.", "In our tests the cohesive energies of 22 transition metals missed by 0.4 eV per atom on average, and a compound carries its elements' errors in proportion.", "The states at the Fermi level are averaged over about 0.1 eV.", "A label such as Ir1 counts that element's sites, in the structure's order.", "The formation energy is relative to double hcp La, fcc Ir, fcc Pt and diamond Si.", "Our list of phases has no other structure of this formula, so none was compared."], "values": {"formation_energy_eV_per_atom": -1.092, "energy_above_hull_meV_per_atom": 64, "cohesive_energy_eV_per_atom": 6.45, "band_gap_eV": 0.0, "states_at_fermi_level_per_eV_per_atom": 0.48, "unenhanced_sommerfeld_coefficient_mJ_per_K2_per_mol_of_atoms": 1.13, "density_g_per_cm3": 10.87, "volume_Å3_per_atom": 17.75, "magnetic_order": "none", "formation_energy_with_spin_orbit_eV_per_atom": -1.084, "band_gap_with_spin_orbit_eV": 0.0, "states_at_fermi_level_with_spin_orbit_per_eV_per_atom": 0.49, "dimensions_of_bonding": 3, "is_polar": false, "nearest_neighbours_Å": {"Ir–Si": 2.43, "Pt–Si": 2.5, "La–Ir": 3.19}, "neighbours": {"La": "6 Ir (4 at 3.19 and 2 at 3.35 Å), 8 Si (4 at 3.20 and 4 at 3.23 Å) and 2 Pt at 3.35 Å", "Ir1": "4 Si at 2.50 Å, 4 Pt at 2.97 Å and 4 La at 3.35 Å", "Ir2": "5 Si (1 at 2.43 and 4 at 2.45 Å) and 4 La at 3.19 Å", "Pt": "4 Si at 2.50 Å, 4 Ir at 2.97 Å and 4 La at 3.35 Å", "Si1 and Si2": "4 Ir at 2.45 Å, 4 Si at 2.97 Å and 4 La at 3.20 Å", "Si3": "3 Ir (1 at 2.43 and 2 at 2.50 Å), 2 Pt at 2.50 Å and 4 La at 3.23 Å"}, "shortest_distances_of_other_pairs_Å": {"Ir–Ir": 3.89}, "lowest_mixture_of_other_formulas": [{"formula": "LaIr2Si2", "space_group": "I4/mmm", "share_of_atoms": 0.5, "formation_energy_eV_per_atom": -1.125, "structure_is_from": "the Materials Project"}, {"formula": "LaIrPtSi2", "space_group": "P4/nmm", "share_of_atoms": 0.5, "formation_energy_eV_per_atom": -1.188, "structure_is_by_analogy": true}], "energy_above_that_mixture_meV_per_atom": 64}, "structure": {"cell": {"a": 4.198, "c": 10.072}, "sites": [["La", "2g", 0, 0.5, 0.2596], ["Ir", "1a", 0, 0, 0], ["Ir", "2g", 0, 0.5, 0.6251], ["Pt", "1b", 0.5, 0.5, 0], ["Si", "1c", 0.5, 0.5, 0.5], ["Si", "1d", 0, 0, 0.5], ["Si", "2g", 0, 0.5, 0.8659]], "relaxed_in": "r²SCAN", "before_relaxation": {"source": "a calculated one from the Alexandria database", "space_group": "P-4m2", "cell": {"a": 4.218, "c": 10.087}, "sites": [["La", "2g", 0, 0.5, 0.2604], ["Ir", "1a", 0, 0, 0], ["Ir", "2g", 0, 0.5, 0.625], ["Pt", "1b", 0.5, 0.5, 0], ["Si", "1c", 0.5, 0.5, 0.5], ["Si", "1d", 0, 0, 0.5], ["Si", "2g", 0, 0.5, 0.8652]]}}, "notes_on_the_results": {"notes": ["No lower state came from starting with parallel spins."]}, "run_times": {"relaxation_and_ground_state": ["The learned potential PET-MAD, first guess at the structure, which DFT may not use (10 atoms): 12 s on 4 vCPUs (AMD EPYC).", "r²SCAN single point, 5 runs (10 atoms): from 14 s (196 k-points, light settings) to 24 s (486 k-points) on 4 vCPUs (AMD EPYC), summing to 94 s.", "r²SCAN relaxation, 2 runs (10 atoms): 12 s (486 k-points, 4 steps) and 14 s (256 k-points, 5 steps) on 16 vCPUs (AMD EPYC).", "r²SCAN single point with band energies (10 atoms, 256 k-points, bands at 126 k-points): 13 s on 16 vCPUs (AMD EPYC).", "r²SCAN single point with density of states (10 atoms, 147 k-points, 1,176-point k-mesh for the density of states): 20 s on 4 vCPUs (AMD EPYC).", "r²SCAN+SOC single point with density of states (10 atoms, 147 k-points, 1,176-point k-mesh for the density of states): 29 s on 16 vCPUs (AMD EPYC).", "Together these used 27 vCPU-minutes."]}}